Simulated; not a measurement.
{"formula": "Rb2Ni2PtS4", "space_group": "Fmmm", "property": "relaxed structure and formation energy", "method": {"name": "r²SCAN", "program": "dft", "known_error": "On compounds other than oxides and halides in our tests, it missed measured formation enthalpies by 0.06 eV per atom and volumes by 1.6% on average. Its competing phases and elements may have used any of our builds. Put on one zero, their energies agreed within 0.13 meV per atom in nine of ten, but about one magnetic run in fifty ended in another state."}, "notes": ["A learned potential took the relaxation's first steps, and DFT finished it. No distortion of lower symmetry was looked for, except any that an order of spins or orbitals brings, so the crystal may be unstable against one.", "The values with spin–orbit coupling rest on a further run, with no atom moved. All the others leave it out.", "The hull is built from a list of measured and predicted phases of these elements, in the same method. Most of those were relaxed by a learned potential and then loosely by DFT, which in a few left the potential's cell as it was.", "In our tests the cohesive energies of 22 transition metals missed by 0.4 eV per atom on average, and a compound carries its elements' errors in proportion.", "Our list of phases has no other structure of this formula, so none was compared.", "The gap in r²SCAN is typically 20 to 30% too narrow, by our tests."], "values": {"formation_energy_eV_per_atom": -0.865, "energy_above_hull_meV_per_atom": 10, "cohesive_energy_eV_per_atom": 4.01, "band_gap_eV": 1.21, "gap_is_direct": false, "least_direct_gap_eV": 1.3, "density_g_per_cm3": 4.86, "volume_Å3_per_atom": 23.21, "magnetic_order": "none", "formation_energy_with_spin_orbit_eV_per_atom": -0.859, "band_gap_with_spin_orbit_eV": 1.17, "least_direct_gap_with_spin_orbit_eV": 1.3, "dimensions_of_bonding": 3, "is_polar": false, "nearest_neighbours_Å": {"Ni–S": 2.22, "Pt–S": 2.34, "Rb–S": 3.5}, "neighbours": {"Rb": "8 S (2 at 3.50, 4 at 3.53 and 2 at 3.65 Å) and 2 Pt at 3.63 Å", "Ni": "4 S at 2.22 Å [NiS₄ square, angles 82 to 98°]", "Pt": "4 S at 2.34 Å [PtS₄ square, angles 77 to 103°]", "S": "2 Ni at 2.22 Å, 1 Pt at 2.34 Å and 4 Rb (1 at 3.50, 2 at 3.53 and 1 at 3.65 Å)"}, "shortest_distances_of_other_pairs_Å": {"Ni–Ni": 2.93, "Ni–Pt": 3.01, "Rb–Ni": 3.7, "Rb–Rb": 3.83}, "lowest_mixture_of_other_formulas": [{"formula": "Rb2Ni3S4", "space_group": "Fmmm", "share_of_atoms": 0.5, "formation_energy_eV_per_atom": -0.878, "structure_is_from": "the Materials Project"}, {"formula": "Rb2NiPt2S4", "space_group": "Fmmm", "share_of_atoms": 0.5, "formation_energy_eV_per_atom": -0.871, "structure_is_from": "OQMD"}], "energy_above_that_mixture_meV_per_atom": 10}, "structure": {"cell": {"a": 5.859, "b": 10.541, "c": 13.53}, "sites": [["Rb", "8i", 0, 0, 0.3412], ["Ni", "8e", 0.25, 0.25, 0], ["Pt", "4a", 0, 0, 0], ["S", "16m", 0, 0.1741, 0.1078]], "relaxed_in": "r²SCAN", "before_relaxation": {"source": "a calculated one from the Open Quantum Materials Database", "space_group": "Fmmm", "cell": {"a": 5.927, "b": 10.488, "c": 13.758}, "sites": [["Rb", "8i", 0, 0, 0.3436], ["Ni", "8e", 0.25, 0.25, 0], ["Pt", "4a", 0, 0, 0], ["S", "16m", 0, 0.1755, 0.1063]]}}, "notes_on_the_results": {"notes": ["Through its 4 S, Ni shares edges with 2 Ni and 2 Pt. Through its 4 S, Pt shares edges with 4 Ni. That count leaves out Rb.", "The formation energy is relative to bcc Rb, ferromagnetic fcc Ni, fcc Pt and orthorhombic S₈.", "The relaxed crystal is itself among the listed phases, one from OQMD.", "No moments survive from a start with parallel spins.", "The band gap is indirect, from Γ to a point near k = (0.38, 0.38, 1). The least direct gap lies at a point near k = (0.38, 0.35, 1). Here k is in the reciprocal axes of the conventional cell."]}, "run_times": {"relaxation_and_ground_state": ["The learned potential PET-OMat, first guess at the structure, which DFT may not use (9 atoms): 12 s on 4 vCPUs (AMD EPYC).", "r²SCAN single point, 3 runs (9 atoms): from 7 s (32 k-points) to 22 s (240 k-points) on 4 vCPUs, summing to 41 s.", "r²SCAN relaxation (9 atoms, 48 k-points, 7 steps): 14 s on 4 vCPUs (Intel Xeon).", "r²SCAN single point with band energies, 3 runs (9 atoms, 48 k-points): from 9 s (bands at 15 k-points) to 23 s (bands at 58 k-points) on 4 vCPUs, summing to 46 s.", "r²SCAN+SOC single point with band energies (9 atoms, 32 k-points, bands at 13 k-points): 9 s on 16 vCPUs (Intel Xeon).", "Together these used 9.9 vCPU-minutes."]}}